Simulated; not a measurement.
{"formula": "Y3Ir2PdIn2Sn", "space_group": "Amm2", "property": "surface energy and work function", "of": {"face": "(0 1 0)", "terminations": ["YPdSn, with In at 1.71 Å beneath it as cut", "In, with Ir at 0.45 Å beneath it as cut"]}, "method": {"name": "r²SCAN on a slab", "program": "dft", "known_error": "In our r²SCAN tests, work functions were 0.2 eV too low on average and up to 0.7 (37 faces of 16 crystals), and five elements' mean surface energies within 21% of measurement; compounds' are untested."}, "notes": ["The surface stress is rough: in our test on one face of a metal, it went from 0.8 to 1.9 N/m with the mesh and the thickness.", "The cut breaks 6.8 Pd–In (2.77 Å), 6.8 Y–In (3.34 Å), 6.8 Y–Ir (2.98 Å), 6.8 Y–Sn (3.34 Å), 3.4 In–In (3.41 Å), 3.4 In–Sn (3.40 Å), 3.4 Ir–Sn (2.81 Å) and 3.4 Y–Pd (3.10 Å) bonds per nm², for the two new faces together.", "The slab's two sides differ, so its energy and stress are their means, and any pair of numbers is in the order of the terminations.", "The slab is bare and stoichiometric. A learned potential (PET-OMat) chose its cut and starting positions, from which r²SCAN relaxed it, with its middle held. A reconstruction may have been missed, and no other thickness was tried.", "The values leave out spin–orbit coupling."], "values": {"mean_surface_energy_J_per_m2": 1.3, "work_function_eV": [3.85, 4.14], "mean_tensile_surface_stress_averaged_over_directions_N_per_m": 1.2, "outer_atoms_move_out_from_slab_middle_A": [{"Pd": -0.11, "Y": -0.23, "Sn": 0.15}, {"In": 0.11}]}, "structure": {"cell": {"a": 3.872, "b": 13.085, "c": 7.558}, "sites": [["Y", "2a", 0, 0, 0], ["Y", "4d", 0, 0.206, 0.3831], ["Ir", "4e", 0.5, 0.1646, 0.0916], ["Pd", "2a", 0, 0, 0.585], ["In", "4e", 0.5, 0.1303, 0.719], ["Sn", "2b", 0.5, 0, 0.3298]], "relaxed_in": "r²SCAN", "starting_structure": "a calculated one from the Open Quantum Materials Database", "slab": {"atoms": 18, "thickness_A": 13.1, "surface_cell": {"a": 3.87, "b": 7.56, "gamma": 90.0}}}, "ground_state": {"method": "r²SCAN", "program": "dft", "energy_above_hull_meV_per_atom": 8, "magnetic_order": "none"}, "notes_on_the_results": {"notes": ["Another cut of this face gives 1.36 J/m², as the mean of its two sides.", "Another cut of this face gives 1.35 J/m²."]}, "run_times": {"this_property": ["The learned potential PET-OMat, first guess at the structure, which DFT may not use (9 atoms): 10 s on 4 vCPUs (AMD EPYC).", "The learned potential PET-OMat, screening and relaxations of candidate slabs, 3 runs (at most 112 atoms): from 52 s (1 face) to 2.6 min (12 faces) on 16 vCPUs, summing to 4.5 min.", "r²SCAN relaxation in a fixed cell, 7 runs (cell with vacuum, 5 steps): from 20 s (18 atoms, 50 k-points) to 4.7 min (72 atoms, 15 k-points) on 16 vCPUs, summing to 11 min.", "r²SCAN single point, 12 runs: from 21 s (9 atoms, 1,120 k-points) to 5.5 min (72 atoms, 28 k-points, cell with vacuum) on 16 vCPUs, summing to 16 min.", "Together these used 8.3 vCPU-hours.", "These runs were for 7 cuts of its faces together."]}}